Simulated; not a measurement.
{"formula": "SrB2O4", "space_group": "Pbcn", "property": "doping limits", "method": {"name": "r²SCAN supercells of the charged native defects, at one k-point, corrected for their size, and set against HSE06's band edges", "program": "VASP 6.6.1, with our DFT code for the band edges and the permittivity, and pydefect 0.10.1 for the correction", "known_error": "Where two crystals' limits differed by 0.75 eV or more, the one with the lower value had reached the higher measured carrier density in 26 of 26 p-type pairs, mostly against three oxides, and 36 of 47 n-type ones, and in wide gaps the limits can be too hopeful by 0.7 eV or more."}, "notes": ["The limits are from vacancies of Sr, B and O; interstitial Sr, B and O; the antisites O on Sr, O on B, Sr on O and B on O. Net charges are in brackets, with any spin. With its electrons paired, each is taken at its usual charges, or, if it has none, at growing charges of both signs, up to one that is too great for it, and beyond 4 only as far as its ions' full charges lead. Unpaired electrons are tried where one of those states has a level for them. A listed state needn't be the defect's stable one anywhere in the gap, and at a high charge may include carriers that the host traps beside it. The supercell has 112 atoms, and its images lie 10.9 Å apart. There, at one mean-value k-point, away from Γ, VASP relaxed 76 defect structures with PBEsol, and then, with r²SCAN, each defect's best at each charge that it held. A relaxation stops, often at its first step in the second functional, once it is predicted to gain under 4 meV more in the first or 8 meV in the second, and that gain is counted. One that runs out of steps may have up to 50 meV left. The size correction (after Kumagai and Oba) uses a static permittivity of 5.4 to 7.4 by axis.", "A limit is the Fermi level at which the first of these native defects costs nothing, and says nothing of whether a dopant dissolves or is shallow.", "The remaining notes are on the crystal's structure and ground state.", "A real form can lie above another if it is made at high pressure or temperature. DFT can also misrank two forms, as r²SCAN puts rutile above anatase, and hcp Co above bcc.", "The gap in r²SCAN is typically 20 to 30% too narrow, by our tests."], "caution": "Some of these results are doubtful; see the notes after them.", "values": {"host_band_gap_eV": 6.83, "p_type_limit_above_valence_band_eV": 0.78, "n_type_limit_below_conduction_band_eV": 1.14, "growth_for_these_limits": "the best for each doping", "are_only_lower_bounds": true}, "structure": {"cell": {"a": 12.033, "b": 4.343, "c": 6.583}, "sites": [["Sr", "4c", 0, 0.2382, 0.25], ["B", "8d", 0.1943, 0.3305, 0.6262], ["O", "8d", 0.091, 0.2364, 0.5944], ["O", "8d", 0.2112, 0.3503, 0.1471]], "relaxed_in": "r²SCAN", "starting_structure": "a measured one from the Crystallography Open Database"}, "ground_state": {"method": "r²SCAN", "program": "our DFT code", "energy_above_hull_meV_per_atom": 7, "magnetic_order": "none"}, "notes_on_the_results": {"notes": ["Aligned by the mean electrostatic potential, HSE06's valence-band top lies 0.86 eV below r²SCAN's, and its conduction-band bottom 0.35 eV above r²SCAN's, whose gap is 5.62 eV with the supercell's settings. The chemical potentials are bounded by the crystal's competing phases, calculated in our DFT code with r²SCAN at 0 K, and by O₂ at 1000 K and 1 bar, with free energies from CODATA and the NIST-JANAF tables. Any lower form of its own formula is ignored.", "p-type limit: 0.78 eV, counted from the valence-band top into the gap. With the Fermi level there, the O vacancy (2+) costs nothing. This is in the growth that favours p-type doping most, with chemical potentials, counted from the elements at 0 K, of −5.85 eV for Sr, −5.08 eV for B and −1.10 eV for O, in equilibrium with O₂ gas at 1000 K and 1 bar and solid SrB₄O₇ from the Materials Project.", "In that growth, with the Fermi level at the valence-band top, the formation energies, in the order in which the donors would pin it, are −1.57 eV for the O vacancy (2+), −0.92 eV for interstitial B (3+), −0.42 eV for interstitial Sr (2+), 1.72 eV for Sr on O (4+), 3.26 eV for Sr on O (3+, spin 1/2), 2.21 eV for interstitial B (2+, spin 1/2), 3.42 eV for B on O (3+), 4.02 eV for Sr on O (2+), 2.63 eV for the O vacancy (+, spin 1/2), 6.41 eV for B on O (2+, spin 1/2), 4.21 eV for O on B (+), 4.57 eV for interstitial Sr (+, spin 1/2), 6.63 eV for O on Sr (+, spin 1/2), 8.25 eV for B on O (+) and 8.32 eV for Sr on O (+, spin 1/2). Around the O vacancy (2+), one B atom nearby moves 1.0 Å away from the site, and then has 3 O at 1.30 to 1.44 Å.", "n-type limit: 1.14 eV, counted from the conduction-band bottom into the gap. With the Fermi level there, interstitial O (2−) costs nothing. This is in the growth that favours n-type doping most, with chemical potentials, counted from the elements at 0 K, of −2.44 eV for Sr, −0.21 eV for B and −4.39 eV for O, in equilibrium with solid SrB₆ from the Materials Project and solid Sr₃(BO₃)₂ from the Materials Project.", "In that growth, with the Fermi level at the conduction-band bottom, the formation energies, in the order in which the acceptors would pin it, are −2.27 eV for interstitial O (2−), −1.09 eV for the Sr vacancy (2−), −0.90 eV for the B vacancy (3−), 0.29 eV for B on O (2−, spin 1/2), 0.45 eV for B on O (3−), 1.57 eV for the B vacancy (2−, spin 1/2), 3.49 eV for O on B (3−), 1.36 eV for B on O (−), 6.14 eV for Sr on O (4−), 5.04 eV for Sr on O (3−, spin 1/2), 1.74 eV for interstitial O (−, spin 1/2), 5.25 eV for Sr on O (2−), 5.50 eV for O on Sr (2−), 5.53 eV for O on B (2−, spin 1/2), 3.88 eV for the Sr vacancy (−, spin 1/2), 4.55 eV for Sr on O (−, spin 1/2) and 8.85 eV for O on B (−). Where a defect costs more at a greater charge, by these energies it never takes that charge with the Fermi level in the gap. Interstitial O (2−) has 2 B at 1.47 Å.", "HSE06 often falls short in a gap this wide. DD-RSH-CAM, a hybrid whose exact exchange follows the crystal's screening in r²SCAN, puts the band edges 9.4 eV apart, by our DFT code and without spin–orbit coupling. In oxides that is often 0.5 eV or more too wide. With its edges in place of HSE06's, the same defects would give a p-type limit of 2.63 eV and an n-type limit of 1.83 eV. That can't be trusted across so large a difference, but the limits from HSE06 are probably too hopeful.", "O on Sr (2+), O on B (3+), O on B (2+), B on O (5+) and B on O (4+) are left out, since each doesn't hold that charge here, and takes electrons from the valence band or from distant atoms. O on Sr (4−), O on Sr (−) and O on B (5−) are left out, since each gave no energy, so a limit may in truth lie deeper in the gap. Whether a defect holds a charge was tested only in PBEsol or r²SCAN, so a state that is left out might be held with the Fermi level between r²SCAN's band edge and HSE06's. The p-type limit lies beyond r²SCAN's own band edge, so such a state could pin the Fermi level sooner. One of the runs for each of O on Sr (2+), O on B (3+), Sr on O (4+), B on O (5+), O on Sr (2−), O on B (2−, spin 1/2) and B on O (3−) gave no usable energy, so a cheaper form may have been missed.", "A self-trapped hole in the perfect crystal, which isn't counted here, costs nothing with the Fermi level 1.02 eV above the valence-band top, so by this method it pins the Fermi level there first.", "The remaining notes are on the crystal's structure and ground state.", "The crystal lies 7 meV per atom above another structure of this formula, one built by analogy with a form of SrB₂S₄, in space group P2_1/c."]}, "run_times": {"this_property": ["Our DFT code, r²SCAN single point (28 atoms, 24 k-points): 12 s on 4 vCPUs (Intel Xeon 6975P-C).", "Our DFT code, HSE06 single point with band energies (28 atoms, 30 k-points, bands at 1 k-point): 88 s on 16 vCPUs (AMD EPYC).", "Our DFT code, r²SCAN single point with band energies (28 atoms, 64 k-points, bands at 4 k-points): 18 s on 4 vCPUs (AMD EPYC).", "Our DFT code, r²SCAN DFPT Γ-point phonons, permittivity and Born charges with their ground state (28 atoms, 24 k-points, further k-points of its own for the field's response): 5 s on one H100 GPU.", "pydefect, finite-size charge corrections, 95 runs: 2 to 4 s each on 4 vCPUs, summing to 3.9 min.", "Our DFT code, r²SCAN DFPT permittivity and Born charges with their ground state (28 atoms, 24 k-points, further k-points of its own for the field's response): 3 s on one H100 GPU.", "Our DFT code, RPA@r²SCAN dielectric matrix at one q-point with its ground state (28 atoms, 2 k-points, 1,435 empty bands, 150 eV screening cutoff): 40 s on 16 vCPUs (AMD EPYC).", "Our DFT code, DD-RSH-CAM single point (28 atoms, 30 k-points): 67 s on 16 vCPUs (AMD EPYC).", "Our DFT code, DD-RSH-CAM's screened stand-in single point with band energies (28 atoms, 30 k-points, bands at 1 k-point): 95 s on 16 vCPUs (AMD EPYC).", "Its runs, timed or not, include those on the perfect crystal, and any on an element, but not those behind its hull of competing phases."]}}